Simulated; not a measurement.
{"formula": "C6H8O4Zn", "space_group": "P-1", "property": "Seebeck coefficient against doping and temperature", "of": {"carriers": "holes"}, "method": {"name": "Boltzmann equation at a constant relaxation time, on HSE06's bands with spin–orbit coupling", "program": "The DFT code and BoltzTraP2 26.3.1", "known_error": "In our only tests with gaps over 1 eV in r²SCAN, on three oxides and TiCoSb, whose gaps reach 2.2 eV, it fell short of all 14 measured coefficients, typically by a third. Our tests had bands that were fitted to HSE06's levels at fewer k-points. Our checks add no k-points between the lines that a note describes, so a value can occasionally be off by several times what they show, above all where many bands cross near an edge, as in a supercell."}, "notes": ["Each mass is that of one parabolic band with as many holes and the same conductivity or Seebeck coefficient.", "The values without an axis are for grains of all orientations side by side. In so low a symmetry the axes are the conductivity's principal ones, which are found anew at each doping and temperature.", "While one sign of carrier conducts, the coefficient depends on how the relaxation time changes with energy, and not on its length. The second set of values has scattering in proportion to the density of states, which in doped crystals missed measurements by more, nearly always falling short, and sometimes had the wrong sign.", "The highest power factor is sought among the dopings of 10¹⁷ to 10²¹ per cm³ that give the coefficient the carriers' own sign, and leave the Fermi level within 0.5 eV of the gap.", "Doping only moves the Fermi level in the static crystal's bands, which is crude at 10²¹ per cm³. Phonon drag and polarons are left out, and whether the crystal can be so doped or so heated isn't calculated.", "The remaining notes are on the crystal's structure and ground state.", "Another structure of this formula may hold other molecules, as an isomer does, and then isn't a form of the same compound.", "The gap in r²SCAN+rVV10 is typically 20 to 30% too narrow, by our tests."], "caution": "Some of these results are doubtful; see the notes after them.", "values": {"net_doping_per_cm3": [1e+18, 1e+19, 1e+20, 1e+21], "seebeck_coefficient_microvolt_per_K": {"300 K": [662, 464, 268, 91], "600 K": [735, 537, 339, 146], "900 K": [779, 580, 382, 188]}, "seebeck_coefficient_with_scattering_by_density_of_states_microvolt_per_K": {"300 K": [612, 414, 219, 48], "600 K": [695, 497, 299, 109], "900 K": [742, 543, 345, 151]}, "seebeck_coefficient_by_axis_microvolt_per_K": {"best conducting": {"300 K": [662, 464, 269, 99], "600 K": [734, 536, 338, 142], "900 K": [767, 569, 370, 171]}, "second": {"300 K": [672, 473, 275, 79], "600 K": [738, 539, 341, 151], "900 K": [797, 599, 402, 215]}, "third": {"300 K": [649, 450, 253, 66], "600 K": [735, 537, 340, 157], "900 K": [799, 600, 403, 213]}}, "conductivity_over_relaxation_time_1e18_per_ohm_m_s": {"300 K": [0.0056, 0.056, 0.54, 3.8], "600 K": [0.0033, 0.033, 0.32, 2.6], "900 K": [0.0022, 0.022, 0.22, 1.9]}, "conductivity_over_relaxation_time_by_axis_1e18_per_ohm_m_s": {"best conducting": {"300 K": [0.011, 0.11, 1.0, 7.6], "600 K": [0.0063, 0.063, 0.62, 5.1], "900 K": [0.0042, 0.042, 0.41, 3.6]}, "second": {"300 K": [0.0038, 0.038, 0.37, 2.6], "600 K": [0.0023, 0.023, 0.23, 1.8], "900 K": [0.0017, 0.017, 0.16, 1.4]}, "third": {"300 K": [0.0023, 0.022, 0.21, 1.3], "600 K": [0.0012, 0.012, 0.12, 0.92], "900 K": [0.00087, 0.0087, 0.086, 0.75]}}, "fermi_level_below_the_valence_band_top_eV": {"300 K": [-0.14, -0.08, -0.02, 0.06], "600 K": [-0.35, -0.23, -0.11, 0.03], "900 K": [-0.57, -0.4, -0.22, -0.02]}, "conductivity_mass_in_electron_masses": {"300 K": [5.0, 5.1, 5.3, 7.4], "600 K": [8.6, 8.6, 8.8, 11], "900 K": [13, 13, 13, 15]}, "seebeck_mass_in_electron_masses": {"300 K": [3.7, 3.7, 3.7, 3.2], "600 K": [3.2, 3.2, 3.2, 2.9], "900 K": [3.0, 3.0, 3.0, 2.9]}, "highest_power_factor_over_relaxation_time_1e10_W_per_m_K2_s": {"300 K": 4.8, "600 K": 6.0, "900 K": 6.7}, "doping_at_that_power_factor_per_cm3": {"300 K": 3e+20, "600 K": 6e+20, "900 K": 1e+21}, "seebeck_coefficient_at_that_power_factor_microvolt_per_K": {"300 K": 178, "600 K": 190, "900 K": 191}, "gap_of_these_bands_eV": 6.92}, "structure": {"cell": {"a": 4.813, "b": 6.594, "c": 11.42, "alpha": 106.17, "beta": 94.13, "gamma": 94.55}, "sites": [["Zn", "2i", 0.2445, 0.2034, 0.0883], ["H", "2i", 0.0859, 0.8032, 0.3346], ["H", "2i", 0.0866, 0.8377, 0.6154], ["H", "2i", 0.1971, 0.4491, 0.5663], ["H", "2i", 0.2551, 1.0009, 0.5372], ["H", "2i", 0.4333, 0.9569, 0.6683], ["H", "2i", 0.4989, 0.3118, 0.5633], ["H", "2i", 0.5087, 0.3539, 0.7851], ["H", "2i", 0.5209, 0.5831, 0.6439], ["C", "2i", 0.0496, 0.1223, 0.827], ["C", "2i", 0.1137, 0.174, 0.7097], ["C", "2i", 0.1933, 0.5639, 0.8187], ["C", "2i", 0.2304, 0.9803, 0.6275], ["C", "2i", 0.3149, 0.3761, 0.7367], ["C", "2i", 0.3867, 0.4334, 0.6206], ["O", "2i", 0.0694, 0.4508, 0.1783], ["O", "2i", 0.1678, 0.0022, 0.1788], ["O", "2i", 0.2219, 0.2008, 0.9199], ["O", "2i", 0.3469, 0.7313, 0.8766]], "relaxed_in": "r²SCAN+rVV10", "starting_structure": "a measured one from the Crystallography Open Database"}, "ground_state": {"method": "r²SCAN+rVV10", "program": "dft", "energy_above_hull_meV_per_atom": 102, "magnetic_order": "none"}, "notes_on_the_results": {"notes": ["The holes are so heavy that they may hop rather than move in bands, which the calculation assumes.", "HSE06's levels were calculated at every k-point. A rough fit to them, from r²SCAN's bands, served only to choose the first of those k-points.", "The bands have a gap of 6.92 eV, against a gap of 5.62 eV in r²SCAN with spin–orbit coupling.", "Within 0.3 eV of their top, the valence bands have maxima at Γ (one valley), at the zone-boundary point k = (0.5, −0.5, 0.5) (one valley, 0.19 eV lower), at the zone-boundary point k = (0, 0, 0.5) (one valley, 0.25 eV lower) and at the zone-boundary point k = (0.5, −0.5, 0.5) (one valley, 0.27 eV lower). Here k is in the reciprocal axes of the conventional cell. Valleys with a barrier of under 15 meV between them count as one. Where two bands cross, the interpolation can make the crossing look like a valley.", "The sums count the calculated bands' states within 1.2 eV of the band edges, with BoltzTraP2's limit on the Fermi function's argument (fd._FD_XMAX) set to 60. For the second set, our script finds the mean squared velocity at each energy in bins of 0.005 meV, on up to eight randomly shifted k-meshes.", "BoltzTraP2 interpolated the bands from 542 k-points that symmetry leaves distinct, and misses further points near the edges by about 1 meV. The crystal's lattice planes lie up to 10.9 Å apart, so each k-point near a band edge was put on a line of 12 across the zone, at right angles to those planes. As a check, the sums were repeated with lines of half as many, and with a Fourier series that is smoother from one line to the next, each time with other random shifts. That changes the given tables of Seebeck coefficients and conductivities by 2% or less, with a coefficient's size taken as at least 86 μV/K and at most 500.", "The remaining notes are on the crystal's structure and ground state.", "Another structure of this formula, a measured one (COD 4106603) in space group P2/c, lies 7 meV per atom below the crystal."]}, "run_times": {"this_property": ["r²SCAN single point, 2 runs (38 atoms): 6 s (30 k-points) and 16 s (120 k-points) on 16 vCPUs (AMD EPYC).", "r²SCAN single point with band energies, 2 runs (38 atoms, 30 k-points): 7 s (bands at 7 k-points) and 18 s (bands at 139 k-points) on 16 vCPUs (AMD EPYC).", "r²SCAN+SOC single point with band energies, 4 runs (38 atoms, 30 k-points): from 22 s (bands at 10 k-points) to 66 s (bands at 107 k-points) on 16 vCPUs (AMD EPYC), summing to 2.7 min.", "Gaussian-process model of a hybrid's correction to the bands, 4 runs: 2 s each on 4 vCPUs (Intel Xeon), summing to 8 s.", "HSE06+SOC single point with band energies, 4 runs (38 atoms, 18 k-points, light settings): from 56 s (bands at 9 k-points) to 89 s (bands at 12 k-points) on 32 vCPUs (AMD EPYC), summing to 4.9 min.", "HSE06+SOC single point with band energies, 9 runs (38 atoms, 18 k-points, light settings): from 4.7 min (bands at 54 k-points) to 23 min (bands at 67 k-points) on 32 vCPUs (Intel Xeon), summing to 1.9 h.", "BoltzTraP2, band interpolation and Boltzmann transport, 3 runs (38 atoms, 17 bands): from 32 s (272 irreducible k-points) to 36 s (542 irreducible k-points) on 4 vCPUs (AMD EPYC), summing to 1.7 min.", "BoltzTraP2, band interpolation and search for valleys (38 atoms, 17 bands, 140 irreducible k-points): 4 s on 4 vCPUs (AMD EPYC).", "Together these used 64 vCPU-hours."]}}